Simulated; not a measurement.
{"formula": "GdPaTe4", "space_group": "Imm2", "property": "band gap", "method": {"name": "HSE06, without phonons or spin–orbit coupling", "program": "dft", "known_error": "In our tests HSE06 left no gap in two magnets that are measured to have one of about 1 eV or more."}, "notes": ["The calculation keeps the crystal's symmetry, so it could miss a gap that needs orbitals or charges to order, or atoms to pair.", "The remaining notes are on the crystal's structure and ground state.", "Few compounds of Pa have been made, so a missing competing phase is likelier than usual.", "A partly filled 5f shell has several states in r²SCAN, and a calculation can end in one that is up to 0.1 eV per atom above the lowest, with another gap and another ranking of the magnetic orders. In our tests, r²SCAN's volumes for metals with moments on uranium, plutonium or americium ran from 6% too small to 15% too large.", "The ground state's moments on protactinium are the spins alone, without the orbital moments that spin–orbit coupling brings. The real moments on protactinium, and their order, may be quite different, and in many such metals they vanish.", "DFT can miss strong correlation in the 5f bands of protactinium, so the real states at the Fermi level may be quite different.", "r²SCAN+rVV10 can give a metal moments that are too large, or that the real one lacks, and can choose the wrong order."], "caution": "Some of these results are doubtful; see the notes after them.", "values": {"band_gap_eV": 0.0}, "structure": {"cell": {"a": 4.173, "b": 6.144, "c": 14.228}, "sites": [["Gd", "2a", 0, 0, 0], ["Pa", "2a", 0, 0, 0.2738], ["Te", "2b", 0, 0.5, 0.3402], ["Te", "2b", 0, 0.5, 0.9328], ["Te", "4d", 0, 0.2518, 0.6397]], "relaxed_in": "r²SCAN+rVV10", "starting_structure": "a guess, made by putting other elements into another crystal's structure, and relaxing or resizing it with learned potentials"}, "ground_state": {"method": "r²SCAN+rVV10", "program": "dft", "energy_above_hull_meV_per_atom": 0, "band_gap_eV": 0.0, "band_gap_with_spin_orbit_eV": 0.0, "magnetic_order": "ferromagnetic", "kind_of_order_is_decided_in_this_method": false}, "notes_on_the_results": {"notes": ["Neither spin has a gap at the Fermi level in HSE06.", "HSE06's state is the lower of two that were found with the d or f orbitals filled differently, by 3 meV per atom.", "The remaining notes are on the crystal's structure and ground state.", "The magnetic order is undecided, since the lowest states are too close to rank with confidence."]}, "run_times": {"this_property": ["HSE06 single point with band energies, 2 runs (6 atoms, 135 k-points, bands at 10 k-points, spin-polarised): 11 to 15 min each on 16 vCPUs (AMD EPYC).", "PBEsol+U single point, 4 runs (6 atoms, 15 k-points, spin-polarised): 11 to 57 s each on 4 vCPUs (AMD EPYC), summing to 1.8 min.", "PBEsol+U search for the lowest filling of the orbitals (6 atoms, 15 k-points, spin-polarised, light settings): 64 s on 4 vCPUs (AMD EPYC).", "Together these used 7.1 vCPU-hours."]}}